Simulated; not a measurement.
{"series": "GaN with 6 X on cation sites and 2 anion vacancies, in a cell of 48 formula units, stress-free", "what_changes": "the element X", "about": "These values are gathered from the members' own records, and the series may have further members that aren't given here. A pair of members is compared in the methods that have both. The methods disagree on it if two put it in opposite orders, each by more than any stated margin, and it's otherwise too close to tell if one is within that margin. Signs are counted likewise. A percentage is null where the mean size is within the margin. Agreement between methods doesn't show that they're right.", "quantities": [{"quantity": "the rock salt phase's energy over the wurtzite phase's, in meV per formula unit", "methods_and_checks": ["DFT, from structures that the learned potential PET-MAD proposed. Each semilocal functional has its own relaxations, and any other method is a single point on those of r²SCAN+rVV10. Rock salt's cations are always quasi-random. The nearest checks against measurements follow, for r²SCAN+rVV10. The dopant's share past which rock salt is lower than wurtzite, against where it first appears in films: 33% off on 4 values (mark 25%). This missed our marks. It's 49% against 35 to 40% in AlScN, 37% against 58% in ZnMgO, and 19% against 30% in AlCrN."], "members": [{"member": "Mg", "r²SCAN+rVV10": 598.7, "r²SCAN": 649.4, "PBEsol": 576.4, "LDA": 585.5, "HSE06": 662.8}, {"member": "Ca", "note": "Its own record lists a doubt. In r²SCAN, the rock salt phase distorted past our own limit of 0.40 Å rms.", "r²SCAN+rVV10": 541.8, "PBEsol": 511.7, "LDA": 522.1, "HSE06": 585.9}, {"member": "Zn", "r²SCAN+rVV10": 749.1, "r²SCAN": 801.2, "PBEsol": 726.1, "LDA": 742.2, "HSE06": 812.5}, {"member": "Be", "note": "Its own record lists a doubt. In r²SCAN, the rock salt phase distorted past our own limit of 0.40 Å rms. In PBEsol, the rock salt phase distorted past our own limit of 0.40 Å rms.", "r²SCAN+rVV10": 797.9, "LDA": 773.2, "HSE06": 849.3}], "agreement": {"margin": 2.0, "all methods": {"on_each_member's_sign": {"agree": 4, "disagree": 0}, "on_each_pair's_order": {"agree": 6, "disagree": 0}}, "LDA against r²SCAN+rVV10": {"on_each_member's_sign": {"agree": 4, "disagree": 0}, "on_each_pair's_order": {"agree": 6, "disagree": 0}, "mean_difference": -16.1, "mean_absolute_difference_as_percent_of_the_mean_size": 2.4, "mean_absolute_difference_in_changes_between_members_as_percent_of_their_mean_size": 6.5}, "HSE06 against r²SCAN+rVV10": {"on_each_member's_sign": {"agree": 4, "disagree": 0}, "on_each_pair's_order": {"agree": 6, "disagree": 0}, "mean_difference": 55.7, "mean_absolute_difference_as_percent_of_the_mean_size": 8.3, "mean_absolute_difference_in_changes_between_members_as_percent_of_their_mean_size": 7.8}, "PBEsol against r²SCAN+rVV10": {"on_each_member's_sign": {"agree": 3, "disagree": 0}, "on_each_pair's_order": {"agree": 3, "disagree": 0}, "mean_difference": -25.1, "mean_absolute_difference_as_percent_of_the_mean_size": 4.0, "mean_absolute_difference_in_changes_between_members_as_percent_of_their_mean_size": 3.8}, "r²SCAN against r²SCAN+rVV10": {"on_each_member's_sign": {"agree": 2, "disagree": 0}, "on_each_pair's_order": {"agree": 1, "disagree": 0}, "mean_difference": 51.4, "mean_absolute_difference_as_percent_of_the_mean_size": 7.6, "mean_absolute_difference_in_changes_between_members_as_percent_of_their_mean_size": 0.9}}}, {"quantity": "the wurtzite phase's gap, in eV", "methods_and_checks": ["DFT, from structures that the learned potential PET-MAD proposed. Each semilocal functional has its own relaxations, and any other method is a single point on those of r²SCAN+rVV10. The gap counts a defect's level. The nearest checks against measurements follow. The HSE06 gap, against AlScN, AlBN, AlYN and ZnMgO films: 12% off on 13 values (mark 10%); the changes are 39% off; 7 of 8 go the right way. This missed our marks."], "members": [{"member": "Mg", "r²SCAN+rVV10": 0.74, "r²SCAN": 0.83, "PBEsol": 0.46, "LDA": 0.49, "HSE06": 1.43}, {"member": "Ca", "r²SCAN+rVV10": 0.58, "r²SCAN": 0.44, "PBEsol": 0.21, "LDA": 0.19, "HSE06": 1.26}, {"member": "Zn", "r²SCAN+rVV10": 0.81, "r²SCAN": 0.9, "PBEsol": 0.62, "LDA": 0.64, "HSE06": 1.6}, {"member": "Be", "r²SCAN+rVV10": 1.46, "r²SCAN": 1.56, "PBEsol": 1.22, "LDA": 1.23, "HSE06": 2.32}], "agreement": {"margin": 0.03, "all methods": {"on_each_member's_sign": {"agree": 4, "disagree": 0}, "on_each_pair's_order": {"agree": 6, "disagree": 0}}, "r²SCAN against r²SCAN+rVV10": {"on_each_member's_sign": {"agree": 4, "disagree": 0}, "on_each_pair's_order": {"agree": 6, "disagree": 0}, "mean_difference": 0.035, "mean_absolute_difference_as_percent_of_the_mean_size": 11.7, "mean_absolute_difference_in_changes_between_members_as_percent_of_their_mean_size": 26.6}, "PBEsol against r²SCAN+rVV10": {"on_each_member's_sign": {"agree": 4, "disagree": 0}, "on_each_pair's_order": {"agree": 6, "disagree": 0}, "mean_difference": -0.27, "mean_absolute_difference_as_percent_of_the_mean_size": 30.1, "mean_absolute_difference_in_changes_between_members_as_percent_of_their_mean_size": 21.4}, "LDA against r²SCAN+rVV10": {"on_each_member's_sign": {"agree": 4, "disagree": 0}, "on_each_pair's_order": {"agree": 6, "disagree": 0}, "mean_difference": -0.26, "mean_absolute_difference_as_percent_of_the_mean_size": 29.0, "mean_absolute_difference_in_changes_between_members_as_percent_of_their_mean_size": 25.1}, "HSE06 against r²SCAN+rVV10": {"on_each_member's_sign": {"agree": 4, "disagree": 0}, "on_each_pair's_order": {"agree": 6, "disagree": 0}, "mean_difference": 0.755, "mean_absolute_difference_as_percent_of_the_mean_size": 84.1, "mean_absolute_difference_in_changes_between_members_as_percent_of_their_mean_size": 23.6}}}, {"quantity": "the barrier to uniform reversal by the layered hexagonal structure, in meV per formula unit", "methods_and_checks": ["DFT, from structures that the learned potential PET-MAD proposed. Each semilocal functional has its own relaxations, and any other method is a single point on those of r²SCAN+rVV10. A barrier is its top over the starting state, so it leaves out the larger climb from any lower structure on the way. Barriers have no measured values. The nearest checks against measurements follow, for r²SCAN+rVV10. The steepest slope of a uniform reversal's energy against its polarisation, in stress-free cells, against alloy films' coercive fields: 4.0 times as large on 9 values (mark 50%). This missed our marks. In clamped AlScN it's 6 times. Films switch by nuclei and moving walls. That slope's relative changes, against those of coercive fields: the changes are 39% off; 12 of 14 go the right way. This met our marks."], "members": [{"member": "Mg", "r²SCAN+rVV10": 355.6, "r²SCAN": 364.8, "PBEsol": 341.3, "LDA": 353.4, "HSE06": 364.1}, {"member": "Ca", "r²SCAN+rVV10": 335.2, "r²SCAN": 341.7, "PBEsol": 315.8, "LDA": 325.5, "HSE06": 340.1}, {"member": "Zn", "r²SCAN+rVV10": 410.1, "r²SCAN": 418.2, "PBEsol": 393.6, "LDA": 408.8, "HSE06": 416.2}, {"member": "Be", "r²SCAN+rVV10": 448.3, "r²SCAN": 452.8, "PBEsol": 428.0, "LDA": 444.4, "HSE06": 450.4}], "agreement": {"margin": 2.0, "all methods": {"on_each_member's_sign": {"agree": 4, "disagree": 0}, "on_each_pair's_order": {"agree": 6, "disagree": 0}}, "r²SCAN against r²SCAN+rVV10": {"on_each_member's_sign": {"agree": 4, "disagree": 0}, "on_each_pair's_order": {"agree": 6, "disagree": 0}, "mean_difference": 7.07, "mean_absolute_difference_as_percent_of_the_mean_size": 1.8, "mean_absolute_difference_in_changes_between_members_as_percent_of_their_mean_size": 4.0}, "PBEsol against r²SCAN+rVV10": {"on_each_member's_sign": {"agree": 4, "disagree": 0}, "on_each_pair's_order": {"agree": 6, "disagree": 0}, "mean_difference": -17.6, "mean_absolute_difference_as_percent_of_the_mean_size": 4.6, "mean_absolute_difference_in_changes_between_members_as_percent_of_their_mean_size": 5.3}, "LDA against r²SCAN+rVV10": {"on_each_member's_sign": {"agree": 4, "disagree": 0}, "on_each_pair's_order": {"agree": 6, "disagree": 0}, "mean_difference": -4.28, "mean_absolute_difference_as_percent_of_the_mean_size": 1.1, "mean_absolute_difference_in_changes_between_members_as_percent_of_their_mean_size": 6.8}, "HSE06 against r²SCAN+rVV10": {"on_each_member's_sign": {"agree": 4, "disagree": 0}, "on_each_pair's_order": {"agree": 6, "disagree": 0}, "mean_difference": 5.4, "mean_absolute_difference_as_percent_of_the_mean_size": 1.4, "mean_absolute_difference_in_changes_between_members_as_percent_of_their_mean_size": 5.2}}}, {"quantity": "the barrier on the lowest free path found, in meV per formula unit", "methods_and_checks": ["DFT, from structures that the learned potential PET-MAD proposed. Each semilocal functional has its own relaxations, and any other method is a single point on those of r²SCAN+rVV10. A barrier is its top over the starting state, so it leaves out the larger climb from any lower structure on the way. On a free path the rows of atoms needn't reverse in step, so its barrier depends on the cell's size. The main method is r²SCAN+rVV10. The other methods have only the saddle that is highest in the main one. Barriers have no measured values. The nearest checks against measurements follow, for r²SCAN+rVV10. The steepest slope of a uniform reversal's energy against its polarisation, in stress-free cells, against alloy films' coercive fields: 4.0 times as large on 9 values (mark 50%). This missed our marks. In clamped AlScN it's 6 times. Films switch by nuclei and moving walls. That slope's relative changes, against those of coercive fields: the changes are 39% off; 12 of 14 go the right way. This met our marks."], "members": [{"member": "Mg", "r²SCAN+rVV10": 93.9, "r²SCAN": 88.5, "PBEsol": 88.7, "LDA": 95.5, "HSE06": 85.9}, {"member": "Ca", "r²SCAN+rVV10": 74.7, "r²SCAN": 69.4, "PBEsol": 69.4, "LDA": 74.9, "HSE06": 66.8}, {"member": "Zn", "r²SCAN+rVV10": 104.6, "r²SCAN": 98.7, "PBEsol": 97.9, "LDA": 105.0, "HSE06": 94.5}, {"member": "Be", "r²SCAN+rVV10": 98.6, "r²SCAN": 93.8, "PBEsol": 93.5, "LDA": 99.8, "HSE06": 91.1}], "agreement": {"margin": 2.0, "all methods": {"on_each_member's_sign": {"agree": 4, "disagree": 0}, "on_each_pair's_order": {"agree": 6, "disagree": 0}}, "r²SCAN against r²SCAN+rVV10": {"on_each_member's_sign": {"agree": 4, "disagree": 0}, "on_each_pair's_order": {"agree": 6, "disagree": 0}, "mean_difference": -5.35, "mean_absolute_difference_as_percent_of_the_mean_size": 5.8, "mean_absolute_difference_in_changes_between_members_as_percent_of_their_mean_size": 3.6}, "PBEsol against r²SCAN+rVV10": {"on_each_member's_sign": {"agree": 4, "disagree": 0}, "on_each_pair's_order": {"agree": 6, "disagree": 0}, "mean_difference": -5.57, "mean_absolute_difference_as_percent_of_the_mean_size": 6.0, "mean_absolute_difference_in_changes_between_members_as_percent_of_their_mean_size": 5.2}, "LDA against r²SCAN+rVV10": {"on_each_member's_sign": {"agree": 4, "disagree": 0}, "on_each_pair's_order": {"agree": 6, "disagree": 0}, "mean_difference": 0.85, "mean_absolute_difference_as_percent_of_the_mean_size": 0.9, "mean_absolute_difference_in_changes_between_members_as_percent_of_their_mean_size": 5.3}, "HSE06 against r²SCAN+rVV10": {"on_each_member's_sign": {"agree": 4, "disagree": 0}, "on_each_pair's_order": {"agree": 6, "disagree": 0}, "mean_difference": -8.38, "mean_absolute_difference_as_percent_of_the_mean_size": 9.0, "mean_absolute_difference_in_changes_between_members_as_percent_of_their_mean_size": 8.4}}}, {"quantity": "the polarisation that reverses by the layered hexagonal structure, in μC/cm²", "methods_and_checks": ["DFT, from structures that the learned potential PET-MAD proposed. Each semilocal functional has its own relaxations, and any other method is a single point on those of r²SCAN+rVV10. The nearest checks against measurements follow, for r²SCAN+rVV10. The polarisation, against the remanent one of AlScN, AlBN, AlYN, AlGdN, GaScN and ZnMgO films: 7% off on 15 values (mark 10%); the changes are 37% off; 6 of 6 go the right way. This met our marks."], "members": [{"member": "Mg", "r²SCAN+rVV10": 122.9, "r²SCAN": 122.3}, {"member": "Ca", "r²SCAN+rVV10": 112.8, "r²SCAN": 113.0, "PBEsol": 113.3, "LDA": 115.6}, {"member": "Zn", "r²SCAN+rVV10": 125.2, "r²SCAN": 124.5, "PBEsol": 124.9, "LDA": 127.6}, {"member": "Be", "r²SCAN+rVV10": 129.2, "r²SCAN": 128.5, "PBEsol": 128.8, "LDA": 131.5}], "agreement": {"margin": 0.3, "all methods": {"on_each_member's_sign": {"agree": 4, "disagree": 0}, "on_each_pair's_order": {"agree": 6, "disagree": 0}}, "r²SCAN against r²SCAN+rVV10": {"on_each_member's_sign": {"agree": 4, "disagree": 0}, "on_each_pair's_order": {"agree": 6, "disagree": 0}, "mean_difference": -0.45, "mean_absolute_difference_as_percent_of_the_mean_size": 0.4, "mean_absolute_difference_in_changes_between_members_as_percent_of_their_mean_size": 5.4}, "PBEsol against r²SCAN+rVV10": {"on_each_member's_sign": {"agree": 3, "disagree": 0}, "on_each_pair's_order": {"agree": 3, "disagree": 0}, "mean_difference": -0.0667, "mean_absolute_difference_as_percent_of_the_mean_size": 0.3, "mean_absolute_difference_in_changes_between_members_as_percent_of_their_mean_size": 5.5}, "LDA against r²SCAN+rVV10": {"on_each_member's_sign": {"agree": 3, "disagree": 0}, "on_each_pair's_order": {"agree": 3, "disagree": 0}, "mean_difference": 2.5, "mean_absolute_difference_as_percent_of_the_mean_size": 2.0, "mean_absolute_difference_in_changes_between_members_as_percent_of_their_mean_size": 3.0}}}]}